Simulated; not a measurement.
{"series": "ZrO2, in a cell of 32 formula units, as a film at 0% strain", "what_changes": "the film's plane", "about": "These values are gathered from the members' own records, and the series may have further members that aren't given here. A pair of members is compared in the methods that have both. The methods disagree on it if two put it in opposite orders, each by more than any stated margin, and it's otherwise too close to tell if one is within that margin. Signs are counted likewise. A percentage is null where the mean size is within the margin. Agreement between methods doesn't show that they're right.", "quantities": [{"quantity": "the monoclinic (P2₁/c) phase's energy over that of the polar phase in the film's named orientation, in meV per formula unit", "methods_and_checks": ["DFT, from structures that the learned potential PET-MAD proposed. Each semilocal functional has its own relaxations, and any other method is a single point on those of r²SCAN+rVV10. A film is a bulk cell, strained from its own composition's stress-free polar phase. This phase takes its lowest orientation on that plane in r²SCAN+rVV10, while the polar one that it's set against isn't turned. The other methods mostly keep that orientation, which needn't be their lowest. The nearest checks against measurements follow, for r²SCAN+rVV10. The tetragonal phase's energy over the monoclinic's at 0 K, against the heats of that change in hot HfO2 and ZrO2: 28% too high on 2 values (mark 30%); the change is 98% off. This missed our marks. Whether the dopants with which one lab found a high remanent polarisation (Y, La, Sr, Ba, Nd, Sm and Er) favour polar over monoclinic HfO2, at 6.25%, more than those with a low one (Al, Ga, In, Mg, Co and Ni): 42 of 42 pairs go the right way. This met our marks. The order within either group wasn't tested. Which way HfO2's phases move with more Y, Sr, Ba, Mg or Ce, against experiment: 5 of 6 go the right way. This met our marks. The wrong one is Mg's."], "members": [{"member": "(001)", "r²SCAN+rVV10": -30.3, "r²SCAN": -43.7, "PBEsol": -47.5, "LDA": -35.6, "HSE06": -52.7, "RPA@r²SCAN": -34.1}, {"member": "(111)", "note": "Its own record lists a doubt. The cell that is listed as the monoclinic phase is strongly distorted, and lies 37% of the way to the tetragonal phase.", "r²SCAN": 27.6, "PBEsol": 36.7, "LDA": 58.0, "HSE06": 16.1}, {"member": "(011)", "r²SCAN+rVV10": 65.3, "r²SCAN": 49.4, "PBEsol": 51.5, "LDA": 71.3, "HSE06": 39.9}, {"member": "(101)", "r²SCAN+rVV10": 85.2, "r²SCAN": 86.3, "PBEsol": 77.7, "LDA": 83.1, "HSE06": 92.5}]}, {"quantity": "the tetragonal (P4₂/nmc) phase's energy over that of the polar phase in the film's named orientation, in meV per formula unit", "methods_and_checks": ["DFT, from structures that the learned potential PET-MAD proposed. Each semilocal functional has its own relaxations, and any other method is a single point on those of r²SCAN+rVV10. A film is a bulk cell, strained from its own composition's stress-free polar phase. This phase takes its lowest orientation on that plane in r²SCAN+rVV10, while the polar one that it's set against isn't turned. The other methods mostly keep that orientation, which needn't be their lowest. The nearest checks against measurements follow, for r²SCAN+rVV10. The tetragonal phase's energy over the monoclinic's at 0 K, against the heats of that change in hot HfO2 and ZrO2: 28% too high on 2 values (mark 30%); the change is 98% off. This missed our marks. Whether the dopants with which one lab found a high remanent polarisation (Y, La, Sr, Ba, Nd, Sm and Er) favour polar over monoclinic HfO2, at 6.25%, more than those with a low one (Al, Ga, In, Mg, Co and Ni): 42 of 42 pairs go the right way. This met our marks. The order within either group wasn't tested. Which way HfO2's phases move with more Y, Sr, Ba, Mg or Ce, against experiment: 5 of 6 go the right way. This met our marks. The wrong one is Mg's."], "members": [{"member": "(001)", "r²SCAN+rVV10": 32.5, "r²SCAN": 34.5, "PBEsol": 32.9, "LDA": 22.7, "HSE06": 37.0, "RPA@r²SCAN": 35.2}, {"member": "(111)", "r²SCAN+rVV10": 27.8, "r²SCAN": 31.0, "PBEsol": 27.1, "LDA": 12.6, "HSE06": 32.5}, {"member": "(011)", "r²SCAN+rVV10": 32.1, "r²SCAN": 34.1, "PBEsol": 32.7, "LDA": 22.7, "HSE06": 36.9}, {"member": "(101)", "r²SCAN+rVV10": 28.1, "r²SCAN": 31.5, "PBEsol": 27.2, "LDA": 11.9, "HSE06": 32.4}], "agreement": {"margin": 2.0, "all methods": {"on_each_member's_sign": {"agree": 4, "disagree": 0}, "on_each_pair's_order": {"agree": 4, "disagree": 0, "too_close_to_tell": 2}}, "r²SCAN against r²SCAN+rVV10": {"on_each_member's_sign": {"agree": 4, "disagree": 0}, "on_each_pair's_order": {"agree": 4, "disagree": 0, "too_close_to_tell": 2}, "mean_difference": 2.65, "mean_absolute_difference_as_percent_of_the_mean_size": 8.8, "mean_absolute_difference_in_changes_between_members_as_percent_of_their_mean_size": 29.8}, "PBEsol against r²SCAN+rVV10": {"on_each_member's_sign": {"agree": 4, "disagree": 0}, "on_each_pair's_order": {"agree": 4, "disagree": 0, "too_close_to_tell": 2}, "mean_difference": -0.15, "mean_absolute_difference_as_percent_of_the_mean_size": 2.2, "mean_absolute_difference_in_changes_between_members_as_percent_of_their_mean_size": 30.9}, "LDA against r²SCAN+rVV10": {"on_each_member's_sign": {"agree": 4, "disagree": 0}, "on_each_pair's_order": {"agree": 4, "disagree": 0, "too_close_to_tell": 2}, "mean_difference": -12.7, "mean_absolute_difference_as_percent_of_the_mean_size": 42.0, "mean_absolute_difference_in_changes_between_members_as_percent_of_their_mean_size": 142.5}, "HSE06 against r²SCAN+rVV10": {"on_each_member's_sign": {"agree": 4, "disagree": 0}, "on_each_pair's_order": {"agree": 4, "disagree": 0, "too_close_to_tell": 2}, "mean_difference": 4.57, "mean_absolute_difference_as_percent_of_the_mean_size": 15.2, "mean_absolute_difference_in_changes_between_members_as_percent_of_their_mean_size": 9.4}}}, {"quantity": "the best-oriented polar phase's energy over that of the polar phase in the film's named orientation, in meV per formula unit", "methods_and_checks": ["DFT, from structures that the learned potential PET-MAD proposed. Each semilocal functional has its own relaxations, and any other method is a single point on those of r²SCAN+rVV10. A film is a bulk cell, strained from its own composition's stress-free polar phase. This phase takes its lowest orientation on that plane in r²SCAN+rVV10, while the polar one that it's set against isn't turned. The other methods mostly keep that orientation, which needn't be their lowest. The nearest checks against measurements follow, for r²SCAN+rVV10. The tetragonal phase's energy over the monoclinic's at 0 K, against the heats of that change in hot HfO2 and ZrO2: 28% too high on 2 values (mark 30%); the change is 98% off. This missed our marks. Whether the dopants with which one lab found a high remanent polarisation (Y, La, Sr, Ba, Nd, Sm and Er) favour polar over monoclinic HfO2, at 6.25%, more than those with a low one (Al, Ga, In, Mg, Co and Ni): 42 of 42 pairs go the right way. This met our marks. The order within either group wasn't tested. Which way HfO2's phases move with more Y, Sr, Ba, Mg or Ce, against experiment: 5 of 6 go the right way. This met our marks. The wrong one is Mg's."], "members": [{"member": "(001)", "r²SCAN+rVV10": 0.0, "r²SCAN": 0.0, "PBEsol": 0.0, "LDA": 0.0, "HSE06": 0.0, "RPA@r²SCAN": 0.0}, {"member": "(111)", "r²SCAN+rVV10": 0.0, "r²SCAN": 0.0, "PBEsol": 0.0, "LDA": 0.0, "HSE06": 0.0}, {"member": "(011)", "r²SCAN+rVV10": 0.0, "r²SCAN": 0.0, "PBEsol": 0.0, "LDA": 0.0, "HSE06": 0.0}, {"member": "(101)", "r²SCAN+rVV10": 0.0, "r²SCAN": 0.0, "PBEsol": 0.0, "LDA": 0.0, "HSE06": 0.0}], "agreement": {"margin": 2.0, "all methods": {"on_each_member's_sign": {"agree": 0, "disagree": 0, "too_close_to_tell": 4}, "on_each_pair's_order": {"agree": 0, "disagree": 0, "too_close_to_tell": 6}}, "r²SCAN against r²SCAN+rVV10": {"on_each_member's_sign": {"agree": 0, "disagree": 0, "too_close_to_tell": 4}, "on_each_pair's_order": {"agree": 0, "disagree": 0, "too_close_to_tell": 6}, "mean_difference": 0.0, "mean_absolute_difference_as_percent_of_the_mean_size": null, "mean_absolute_difference_in_changes_between_members_as_percent_of_their_mean_size": null}, "PBEsol against r²SCAN+rVV10": {"on_each_member's_sign": {"agree": 0, "disagree": 0, "too_close_to_tell": 4}, "on_each_pair's_order": {"agree": 0, "disagree": 0, "too_close_to_tell": 6}, "mean_difference": 0.0, "mean_absolute_difference_as_percent_of_the_mean_size": null, "mean_absolute_difference_in_changes_between_members_as_percent_of_their_mean_size": null}, "LDA against r²SCAN+rVV10": {"on_each_member's_sign": {"agree": 0, "disagree": 0, "too_close_to_tell": 4}, "on_each_pair's_order": {"agree": 0, "disagree": 0, "too_close_to_tell": 6}, "mean_difference": 0.0, "mean_absolute_difference_as_percent_of_the_mean_size": null, "mean_absolute_difference_in_changes_between_members_as_percent_of_their_mean_size": null}, "HSE06 against r²SCAN+rVV10": {"on_each_member's_sign": {"agree": 0, "disagree": 0, "too_close_to_tell": 4}, "on_each_pair's_order": {"agree": 0, "disagree": 0, "too_close_to_tell": 6}, "mean_difference": 0.0, "mean_absolute_difference_as_percent_of_the_mean_size": null, "mean_absolute_difference_in_changes_between_members_as_percent_of_their_mean_size": null}}}, {"quantity": "the polar phase's gap, in eV", "methods_and_checks": ["DFT, from structures that the learned potential PET-MAD proposed. Each semilocal functional has its own relaxations, and any other method is a single point on those of r²SCAN+rVV10. A film is a bulk cell, strained from its own composition's stress-free polar phase. The gap counts a defect's level. The nearest checks against measurements follow. The HSE06 gap, against a film of Hf0.5Zr0.5O2: 6% too high on 1 value (mark 10%). This met our marks."], "members": [{"member": "(001)", "r²SCAN+rVV10": 4.4, "r²SCAN": 4.4, "PBEsol": 3.87, "LDA": 3.9, "HSE06": 5.52, "G₀W₀@r²SCAN": 5.76}, {"member": "(111)", "r²SCAN+rVV10": 4.4, "r²SCAN": 4.4, "PBEsol": 3.87, "LDA": 3.9, "HSE06": 5.52}, {"member": "(011)", "r²SCAN+rVV10": 4.4, "r²SCAN": 4.4, "PBEsol": 3.87, "LDA": 3.9, "HSE06": 5.52}, {"member": "(101)", "r²SCAN+rVV10": 4.4, "r²SCAN": 4.4, "PBEsol": 3.87, "LDA": 3.9, "HSE06": 5.52}], "agreement": {"margin": 0.03, "all methods": {"on_each_member's_sign": {"agree": 4, "disagree": 0}, "on_each_pair's_order": {"agree": 0, "disagree": 0, "too_close_to_tell": 6}}, "r²SCAN against r²SCAN+rVV10": {"on_each_member's_sign": {"agree": 4, "disagree": 0}, "on_each_pair's_order": {"agree": 0, "disagree": 0, "too_close_to_tell": 6}, "mean_difference": 0.0, "mean_absolute_difference_as_percent_of_the_mean_size": 0.0, "mean_absolute_difference_in_changes_between_members_as_percent_of_their_mean_size": null}, "PBEsol against r²SCAN+rVV10": {"on_each_member's_sign": {"agree": 4, "disagree": 0}, "on_each_pair's_order": {"agree": 0, "disagree": 0, "too_close_to_tell": 6}, "mean_difference": -0.53, "mean_absolute_difference_as_percent_of_the_mean_size": 12.0, "mean_absolute_difference_in_changes_between_members_as_percent_of_their_mean_size": null}, "LDA against r²SCAN+rVV10": {"on_each_member's_sign": {"agree": 4, "disagree": 0}, "on_each_pair's_order": {"agree": 0, "disagree": 0, "too_close_to_tell": 6}, "mean_difference": -0.5, "mean_absolute_difference_as_percent_of_the_mean_size": 11.4, "mean_absolute_difference_in_changes_between_members_as_percent_of_their_mean_size": null}, "HSE06 against r²SCAN+rVV10": {"on_each_member's_sign": {"agree": 4, "disagree": 0}, "on_each_pair's_order": {"agree": 0, "disagree": 0, "too_close_to_tell": 6}, "mean_difference": 1.12, "mean_absolute_difference_as_percent_of_the_mean_size": 25.5, "mean_absolute_difference_in_changes_between_members_as_percent_of_their_mean_size": null}}}, {"quantity": "the barrier to uniform reversal by the tetragonal structure, in meV per formula unit", "methods_and_checks": ["DFT, from structures that the learned potential PET-MAD proposed. Each semilocal functional has its own relaxations, and any other method is a single point on those of r²SCAN+rVV10. A film is a bulk cell, strained from its own composition's stress-free polar phase. A barrier is its top over the starting state, so it leaves out the larger climb from any lower structure on the way. Barriers have no measured values. The nearest checks against measurements follow, for r²SCAN+rVV10. The steepest slope of a uniform reversal's energy against its polarisation, on the route where it's least, against the coercive fields along c of (111) HfO2 films with Ce, Y or Zr: 7.7 times as large on 5 values (mark 50%). This missed our marks. Films switch by nuclei and moving walls."], "members": [{"member": "(001)", "r²SCAN+rVV10": 44.1, "r²SCAN": 42.4, "PBEsol": 43.7, "LDA": 42.1, "HSE06": 42.5, "RPA@r²SCAN": 48.1}, {"member": "(111)", "r²SCAN+rVV10": 42.7, "r²SCAN": 41.2, "PBEsol": 42.0, "LDA": 39.8, "HSE06": 41.2}, {"member": "(011)", "r²SCAN+rVV10": 43.4, "r²SCAN": 41.7, "PBEsol": 43.2, "LDA": 41.8, "HSE06": 42.1}, {"member": "(101)", "r²SCAN+rVV10": 43.5, "r²SCAN": 42.0, "PBEsol": 42.7, "LDA": 40.2, "HSE06": 41.5}], "agreement": {"margin": 2.0, "all methods": {"on_each_member's_sign": {"agree": 4, "disagree": 0}, "on_each_pair's_order": {"agree": 0, "disagree": 0, "too_close_to_tell": 6}}, "r²SCAN against r²SCAN+rVV10": {"on_each_member's_sign": {"agree": 4, "disagree": 0}, "on_each_pair's_order": {"agree": 0, "disagree": 0, "too_close_to_tell": 6}, "mean_difference": -1.6, "mean_absolute_difference_as_percent_of_the_mean_size": 3.7, "mean_absolute_difference_in_changes_between_members_as_percent_of_their_mean_size": null}, "PBEsol against r²SCAN+rVV10": {"on_each_member's_sign": {"agree": 4, "disagree": 0}, "on_each_pair's_order": {"agree": 0, "disagree": 0, "too_close_to_tell": 6}, "mean_difference": -0.525, "mean_absolute_difference_as_percent_of_the_mean_size": 1.2, "mean_absolute_difference_in_changes_between_members_as_percent_of_their_mean_size": null}, "LDA against r²SCAN+rVV10": {"on_each_member's_sign": {"agree": 4, "disagree": 0}, "on_each_pair's_order": {"agree": 0, "disagree": 0, "too_close_to_tell": 6}, "mean_difference": -2.45, "mean_absolute_difference_as_percent_of_the_mean_size": 5.6, "mean_absolute_difference_in_changes_between_members_as_percent_of_their_mean_size": null}, "HSE06 against r²SCAN+rVV10": {"on_each_member's_sign": {"agree": 4, "disagree": 0}, "on_each_pair's_order": {"agree": 0, "disagree": 0, "too_close_to_tell": 6}, "mean_difference": -1.6, "mean_absolute_difference_as_percent_of_the_mean_size": 3.7, "mean_absolute_difference_in_changes_between_members_as_percent_of_their_mean_size": null}}}, {"quantity": "the barrier to uniform reversal across the cation planes, in meV per formula unit", "methods_and_checks": ["DFT, from structures that the learned potential PET-MAD proposed. Each semilocal functional has its own relaxations, and any other method is a single point on those of r²SCAN+rVV10. A film is a bulk cell, strained from its own composition's stress-free polar phase. A barrier is its top over the starting state, so it leaves out the larger climb from any lower structure on the way. Barriers have no measured values. The nearest checks against measurements follow, for r²SCAN+rVV10. The steepest slope of a uniform reversal's energy against its polarisation, on the route where it's least, against the coercive fields along c of (111) HfO2 films with Ce, Y or Zr: 7.7 times as large on 5 values (mark 50%). This missed our marks. Films switch by nuclei and moving walls."], "members": [{"member": "(001)", "r²SCAN+rVV10": 131.6, "r²SCAN": 145.5, "PBEsol": 137.2, "LDA": 133.0, "HSE06": 166.8, "RPA@r²SCAN": 146.4}, {"member": "(111)", "r²SCAN+rVV10": 133.0, "r²SCAN": 145.4, "PBEsol": 138.3, "LDA": 137.2, "HSE06": 166.5}, {"member": "(011)", "r²SCAN+rVV10": 132.3, "r²SCAN": 144.7, "PBEsol": 137.8, "LDA": 135.8, "HSE06": 165.3}, {"member": "(101)", "r²SCAN+rVV10": 135.2, "r²SCAN": 148.4, "PBEsol": 140.6, "LDA": 137.5, "HSE06": 170.3}], "agreement": {"margin": 2.0, "all methods": {"on_each_member's_sign": {"agree": 4, "disagree": 0}, "on_each_pair's_order": {"agree": 1, "disagree": 0, "too_close_to_tell": 5}}, "r²SCAN against r²SCAN+rVV10": {"on_each_member's_sign": {"agree": 4, "disagree": 0}, "on_each_pair's_order": {"agree": 3, "disagree": 0, "too_close_to_tell": 3}, "mean_difference": 13.0, "mean_absolute_difference_as_percent_of_the_mean_size": 9.8, "mean_absolute_difference_in_changes_between_members_as_percent_of_their_mean_size": null}, "PBEsol against r²SCAN+rVV10": {"on_each_member's_sign": {"agree": 4, "disagree": 0}, "on_each_pair's_order": {"agree": 3, "disagree": 0, "too_close_to_tell": 3}, "mean_difference": 5.45, "mean_absolute_difference_as_percent_of_the_mean_size": 4.1, "mean_absolute_difference_in_changes_between_members_as_percent_of_their_mean_size": null}, "LDA against r²SCAN+rVV10": {"on_each_member's_sign": {"agree": 4, "disagree": 0}, "on_each_pair's_order": {"agree": 1, "disagree": 0, "too_close_to_tell": 5}, "mean_difference": 2.85, "mean_absolute_difference_as_percent_of_the_mean_size": 2.1, "mean_absolute_difference_in_changes_between_members_as_percent_of_their_mean_size": null}, "HSE06 against r²SCAN+rVV10": {"on_each_member's_sign": {"agree": 4, "disagree": 0}, "on_each_pair's_order": {"agree": 3, "disagree": 0, "too_close_to_tell": 3}, "mean_difference": 34.2, "mean_absolute_difference_as_percent_of_the_mean_size": 25.7, "mean_absolute_difference_in_changes_between_members_as_percent_of_their_mean_size": null}}}, {"quantity": "the barrier on the lowest free path found, in meV per formula unit", "methods_and_checks": ["DFT, from structures that the learned potential PET-MAD proposed. Each semilocal functional has its own relaxations, and any other method is a single point on those of r²SCAN+rVV10. A film is a bulk cell, strained from its own composition's stress-free polar phase. A barrier is its top over the starting state, so it leaves out the larger climb from any lower structure on the way. On a free path the rows of atoms needn't reverse in step, so its barrier depends on the cell's size. The main method is r²SCAN+rVV10. The other methods have only the saddle that is highest in the main one. Barriers have no measured values. The nearest checks against measurements follow, for r²SCAN+rVV10. The steepest slope of a uniform reversal's energy against its polarisation, on the route where it's least, against the coercive fields along c of (111) HfO2 films with Ce, Y or Zr: 7.7 times as large on 5 values (mark 50%). This missed our marks. Films switch by nuclei and moving walls."], "members": [{"member": "(001)", "r²SCAN+rVV10": 33.6, "r²SCAN": 34.6, "PBEsol": 30.7, "LDA": 32.9, "HSE06": 37.9}, {"member": "(111)", "r²SCAN+rVV10": 42.4, "r²SCAN": 41.0, "PBEsol": 41.7, "LDA": 39.4, "HSE06": 40.9}, {"member": "(011)", "r²SCAN+rVV10": 43.2, "r²SCAN": 41.6, "PBEsol": 43.1, "LDA": 41.7, "HSE06": 42.0}, {"member": "(101)", "note": "Its rows are in step at its top.", "r²SCAN+rVV10": 43.5, "r²SCAN": 42.0, "PBEsol": 42.7, "LDA": 39.7, "HSE06": 41.3}], "agreement": {"margin": 2.0, "all methods": {"on_each_member's_sign": {"agree": 4, "disagree": 0}, "on_each_pair's_order": {"agree": 3, "disagree": 0, "too_close_to_tell": 3}}, "r²SCAN against r²SCAN+rVV10": {"on_each_member's_sign": {"agree": 4, "disagree": 0}, "on_each_pair's_order": {"agree": 3, "disagree": 0, "too_close_to_tell": 3}, "mean_difference": -0.875, "mean_absolute_difference_as_percent_of_the_mean_size": 3.4, "mean_absolute_difference_in_changes_between_members_as_percent_of_their_mean_size": 25.9}, "PBEsol against r²SCAN+rVV10": {"on_each_member's_sign": {"agree": 4, "disagree": 0}, "on_each_pair's_order": {"agree": 3, "disagree": 0, "too_close_to_tell": 3}, "mean_difference": -1.12, "mean_absolute_difference_as_percent_of_the_mean_size": 2.8, "mean_absolute_difference_in_changes_between_members_as_percent_of_their_mean_size": 27.9}, "LDA against r²SCAN+rVV10": {"on_each_member's_sign": {"agree": 4, "disagree": 0}, "on_each_pair's_order": {"agree": 3, "disagree": 0, "too_close_to_tell": 3}, "mean_difference": -2.25, "mean_absolute_difference_as_percent_of_the_mean_size": 5.5, "mean_absolute_difference_in_changes_between_members_as_percent_of_their_mean_size": 35.4}, "HSE06 against r²SCAN+rVV10": {"on_each_member's_sign": {"agree": 4, "disagree": 0}, "on_each_pair's_order": {"agree": 3, "disagree": 0, "too_close_to_tell": 3}, "mean_difference": -0.15, "mean_absolute_difference_as_percent_of_the_mean_size": 5.7, "mean_absolute_difference_in_changes_between_members_as_percent_of_their_mean_size": 64.9}}}, {"quantity": "the polarisation that reverses by the tetragonal structure, in μC/cm²", "methods_and_checks": ["DFT, from structures that the learned potential PET-MAD proposed. Each semilocal functional has its own relaxations, and any other method is a single point on those of r²SCAN+rVV10. A film is a bulk cell, strained from its own composition's stress-free polar phase. The nearest checks against measurements follow, for r²SCAN+rVV10. The polarisation by the tetragonal route, against spontaneous ones inferred from Y-doped HfO2 films: 12% off on 3 values (mark 20%). This met our marks. That polarisation, against √3 times the remanent one of (111) HfO2 films with Ce, Y or Zr: 2.1 times as large on 5 values (mark 20%); the changes are 46% off; 2 of 2 go the right way. This missed our marks. A remanent value counts only the part of a film that is polar and switches."], "members": [{"member": "(001)", "r²SCAN+rVV10": 53.7, "r²SCAN": 51.7, "PBEsol": 54.5, "LDA": 56.4}, {"member": "(111)", "r²SCAN+rVV10": 53.7, "r²SCAN": 51.7, "PBEsol": 54.5, "LDA": 56.4}, {"member": "(011)", "r²SCAN+rVV10": 53.7, "r²SCAN": 51.7, "PBEsol": 54.5, "LDA": 56.4}, {"member": "(101)", "r²SCAN+rVV10": 53.8, "r²SCAN": 51.7, "PBEsol": 54.5, "LDA": 56.4}], "agreement": {"margin": 0.3, "all methods": {"on_each_member's_sign": {"agree": 4, "disagree": 0}, "on_each_pair's_order": {"agree": 0, "disagree": 0, "too_close_to_tell": 6}}, "r²SCAN against r²SCAN+rVV10": {"on_each_member's_sign": {"agree": 4, "disagree": 0}, "on_each_pair's_order": {"agree": 0, "disagree": 0, "too_close_to_tell": 6}, "mean_difference": -2.02, "mean_absolute_difference_as_percent_of_the_mean_size": 3.8, "mean_absolute_difference_in_changes_between_members_as_percent_of_their_mean_size": null}, "PBEsol against r²SCAN+rVV10": {"on_each_member's_sign": {"agree": 4, "disagree": 0}, "on_each_pair's_order": {"agree": 0, "disagree": 0, "too_close_to_tell": 6}, "mean_difference": 0.775, "mean_absolute_difference_as_percent_of_the_mean_size": 1.4, "mean_absolute_difference_in_changes_between_members_as_percent_of_their_mean_size": null}, "LDA against r²SCAN+rVV10": {"on_each_member's_sign": {"agree": 4, "disagree": 0}, "on_each_pair's_order": {"agree": 0, "disagree": 0, "too_close_to_tell": 6}, "mean_difference": 2.67, "mean_absolute_difference_as_percent_of_the_mean_size": 5.0, "mean_absolute_difference_in_changes_between_members_as_percent_of_their_mean_size": null}}}, {"quantity": "the polarisation that reverses across the cation planes, in μC/cm²", "methods_and_checks": ["DFT, from structures that the learned potential PET-MAD proposed. Each semilocal functional has its own relaxations, and any other method is a single point on those of r²SCAN+rVV10. A film is a bulk cell, strained from its own composition's stress-free polar phase. The nearest checks against measurements follow, for r²SCAN+rVV10. The polarisation by the tetragonal route, against spontaneous ones inferred from Y-doped HfO2 films: 12% off on 3 values (mark 20%). This met our marks. That polarisation, against √3 times the remanent one of (111) HfO2 films with Ce, Y or Zr: 2.1 times as large on 5 values (mark 20%); the changes are 46% off; 2 of 2 go the right way. This missed our marks. A remanent value counts only the part of a film that is polar and switches."], "members": [{"member": "(001)", "r²SCAN+rVV10": 66.4, "r²SCAN": 67.8, "PBEsol": 66.2, "LDA": 66.1}, {"member": "(111)", "r²SCAN+rVV10": 66.4, "r²SCAN": 67.8, "PBEsol": 66.2, "LDA": 66.1}, {"member": "(011)", "r²SCAN+rVV10": 66.5, "r²SCAN": 67.8, "PBEsol": 66.2, "LDA": 66.1}, {"member": "(101)", "r²SCAN+rVV10": 66.4, "r²SCAN": 67.8, "PBEsol": 66.2, "LDA": 66.1}], "agreement": {"margin": 0.3, "all methods": {"on_each_member's_sign": {"agree": 4, "disagree": 0}, "on_each_pair's_order": {"agree": 0, "disagree": 0, "too_close_to_tell": 6}}, "r²SCAN against r²SCAN+rVV10": {"on_each_member's_sign": {"agree": 4, "disagree": 0}, "on_each_pair's_order": {"agree": 0, "disagree": 0, "too_close_to_tell": 6}, "mean_difference": 1.37, "mean_absolute_difference_as_percent_of_the_mean_size": 2.1, "mean_absolute_difference_in_changes_between_members_as_percent_of_their_mean_size": null}, "PBEsol against r²SCAN+rVV10": {"on_each_member's_sign": {"agree": 4, "disagree": 0}, "on_each_pair's_order": {"agree": 0, "disagree": 0, "too_close_to_tell": 6}, "mean_difference": -0.225, "mean_absolute_difference_as_percent_of_the_mean_size": 0.3, "mean_absolute_difference_in_changes_between_members_as_percent_of_their_mean_size": null}, "LDA against r²SCAN+rVV10": {"on_each_member's_sign": {"agree": 4, "disagree": 0}, "on_each_pair's_order": {"agree": 0, "disagree": 0, "too_close_to_tell": 6}, "mean_difference": -0.325, "mean_absolute_difference_as_percent_of_the_mean_size": 0.5, "mean_absolute_difference_in_changes_between_members_as_percent_of_their_mean_size": null}}}]}